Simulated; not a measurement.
{"formula": "GaAl3N4", "space_group": "Cm", "property": "point defect", "of": {"defect": "Si on Ga's site"}, "method": {"name": "HSE06 supercell at one k-point, with the atoms held where r²SCAN left them after a search in PBEsol, and corrected for its size", "program": "VASP 6.6.1, with our DFT code for the band gap and the permittivities, and pydefect 0.10.1 for the correction", "known_error": "Twenty donors' levels were 0.13 eV from measured ones on average, but the eight deeper than 0.1 eV were 0.3 off and the worst 1.2."}, "notes": ["Charges from +1 to −1 were calculated, in a supercell of 64 atoms whose images lie 9.7 Å apart. There, at one mean-value k-point, away from Γ, VASP relaxed eight defect structures with PBEsol, and then, with r²SCAN, the best at each charge that the defect held. A relaxation stops, often at its first step in the second functional, once it is predicted to gain under 4 meV more in the first or 8 meV in the second, and that gain is counted. One that runs out of steps may have up to 50 meV left. The size correction (after Kumagai and Oba) uses a static permittivity of 8.1 to 9.4 by axis.", "A DX centre isn't ruled out, since the search has missed that deep state of charge −1 in other such donors. Only the nearest neighbours are listed, so longer bonds may be left out.", "The remaining notes are on the crystal's structure and ground state.", "The gap in r²SCAN is typically 20 to 30% too narrow, by our tests."], "caution": "Some of these results are doubtful; see the notes after them.", "structure": {"cell": {"a": 11.437, "b": 3.125, "c": 5.41, "beta": 118.23}, "sites": [["Ga", "2a", 0, 0, 0], ["Al", "2a", 0.2479, 0, 0.5825], ["Al", "2a", 0.4992, 0, 0.4999], ["Al", "2a", 0.7503, 0, 0.0836], ["N", "2a", 0.1937, 0, 0.1936], ["N", "2a", 0.4357, 0, 0.7633], ["N", "2a", 0.6886, 0, 0.6899], ["N", "2a", 0.9389, 0, 0.2791]], "relaxed_in": "r²SCAN", "starting_structure": "an ordered model of a disordered alloy, made by putting other elements into a structure from the Materials Project or the Crystallography Open Database and relaxing it with the learned potential PET-OMat"}, "values": {"host_band_gap_eV": 4.89, "stable_charges": [1, 0], "transition_levels": [{"charges": "+1/0", "above_valence_band_eV": 4.84, "below_conduction_band_eV": 0.05, "kind": "shallow donor"}]}, "ground_state": {"method": "r²SCAN", "program": "our DFT code", "energy_above_hull_meV_per_atom": 5, "magnetic_order": "none"}, "notes_on_the_results": {"notes": ["VASP then ran HSE06 on two of the defect's structures and on the perfect cell, with the atoms held. Those are the states that were stable in r²SCAN or might become so, and the hybrid hasn't tested any other charge. The valence-band top is the perfect cell's highest level, moved by r²SCAN's step from its k-point to the true top, and the gap of 4.9 eV is HSE06's by our DFT code.", "As the Fermi level rises through the gap, the defect's charge goes from +1 to 0. (+1/0) is shallow: no deeper state of its electron was found, and a hydrogen-like model with a calculated band mass of 0.29 free-electron masses binds it by roughly 0.054 eV. No negative state was found to be stable in the gap.", "Counting from the valence-band top, the study from r²SCAN's energies, in the same gap, has (+1/0) shallow, about 0.054 eV from the conduction-band bottom by a hydrogen-like model.", "At a charge of +1, it has 4 N at 1.77 Å, where Ga had 4 N at 1.94 Å.", "In HSE06 some of the charge is in a band at a charge of 0, so that state is left out.", "These further numbers aren't settled. A state at a charge of 0 isn't counted, since some of the charge is in a band. If it is counted, then by HSE06's own states, at +1 and 0, (+1/0) lies 0.37 eV inside the conduction band. The energy of so spread an electron depends on the cell. At its one k-point, the perfect crystal's lowest empty level lies 0.92 eV above the conduction-band bottom, and the electron gains up to 0.19 eV by exchange with itself.", "A shallow level's depth isn't the hybrid's own, since the model takes its mass and permittivity from the study in r²SCAN. HSE06 often makes so wide a gap too narrow, by a few tenths of an eV or, in the widest, by over 2 eV, so levels may lie further from one edge or both than is given, and one just inside the true gap may be missed.", "Another form of this crystal is 3 meV per atom lower, so this one may be unstable to a distortion that this supercell can't hold."]}, "run_times": {"this_property": ["Our DFT code, r²SCAN single point (8 atoms, 120 k-points): 4 s on 4 vCPUs (Intel Xeon 6975P-C).", "Our DFT code, HSE06 single point (8 atoms, 72 k-points): 10 s on 16 vCPUs (AMD EPYC).", "Our DFT code, r²SCAN single point with band energies (8 atoms, 243 k-points, bands at 4 k-points): 7 s on 4 vCPUs (AMD EPYC 9R45).", "Our DFT code, r²SCAN DFPT Γ-point phonons, permittivity and Born charges with their ground state (8 atoms, 120 k-points, further k-points of its own for the field's response): 43 s on 4 vCPUs (Intel Xeon Platinum 8488C).", "pydefect, finite-size charge corrections, 11 runs: 2 to 3 s each on 4 vCPUs, summing to 24 s.", "Its runs, timed or not, include those on the perfect crystal, and the semilocal search for the defect's structures."]}}